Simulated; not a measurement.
{"material": "amorphous SiO₂/largely crystalline HfO₂ with an oxide layer of 75% Sm and 25% Ti", "family": "dipole layers between amorphous silica and largely crystalline hafnia", "design": {"dopant": "Ti", "codopant": "Sm", "share": 75}, "added_cations_1e14_per_cm2": {"Sm": 5.44, "Ti": 1.81}, "method": "Learned potentials made this structure. NEP89 quenched the two films, and PET-MAD relaxed them, and then, with every mass set to 25 u, melted the middle of the stack at 5000 K, held it at 3200 K for 4.5 ps, cooled it to 1400 K in 9 ps and then to 100 K, and relaxed it. r²SCAN in our DFT code at 500 eV (PAW, Γ point, dipole correction) then relaxed it for up to 12 steps, towards 0.12 eV/Å. Atoms tagged 0 stayed where the potentials put them, and those tagged 2 moved as one body. The undoped stacks' and crystalline oxides' values were calculated beforehand in our DFT code, with the same PAW files. A threshold shift is the vacuum step of a blank, which is the same stack with a layer of HfO₂, less this stack's. The learned potential is poor for open 4f shells, so it melted Y in place of Sm, and only the DFT relaxation tells the two apart. There Sm is trivalent, with its 4f electrons held in the core, so their levels are left out of the gap.", "check_against_measurements": "This method missed its check: for six elements, differences between mean shifts were 0.32 V off, where 0.25 was allowed and predicting no change gives 0.44. That supports a large change's direction, and not its size. The other quantities are unchecked. No measured shift was compared for Sm. Measured with Ti alone, in other stacks: about +0.25 V for 1 nm of its oxide (Maeng et al., Applied Physics Letters 96, 082905, 2010).", "limits": "There is no silicon channel, gate metal or fixed charge, and the layer was put at the interface by hand. The potentials have no explicit long-range electrostatics. PET-MAD's energies favour large dipoles more than r²SCAN's do, so it probably exaggerates differences between layers. The slab's free faces can set its gap. The melt's height is fixed by an assumed volume for each oxide, which the added thickness mostly repeats.", "note": "This is one small glass. Its step scatters from glass to glass by 0.6 to 1.2 V, depending on the layer, so only the mean of many is a prediction. A state's shares are as our DFT code divides it among the atoms, and another division would give other shares.", "caution": "Some of these results are doubtful; see the notes after them.", "zero_of_the_shifts": "The blank only adds HfO₂ to HfO₂, which should shift nothing, yet its vacuum step lies 0.26 ± 0.05 V from that of the stack with no layer, for an unknown cause. So the zero of these shifts is unsure by about that much, and those from the blank were mostly more negative than the measured ones.", "threshold_shift_of_all_cells_V": {"mean": -0.375, "standard_error": 0.073, "cells": 128, "mean_from_the_stack_with_no_layer": -0.11}, "r2SCAN": {"vacuum_step_hafnia_less_silica_eV": -1.389, "slab_gap_eV": 3.5, "highest_filled_state_shares": {"Si": 0.0, "O": 0.94, "Hf": 0.04, "Ti": 0.0, "Sm": 0.02}, "lowest_empty_state_shares": {"Si": 0.01, "O": 0.21, "Hf": 0.01, "Ti": 0.74, "Sm": 0.04}, "threshold_shift_V": -0.452, "largest_force_left_eV_per_angstrom": 0.538, "dopants": {"Sm": {"effective_coordination_number": 5.74, "oxygen_bond_angstrom": 2.37, "share_of_its_oxygens_on_Si": 0.46, "share_of_its_oxygens_on_Hf": 0.5}, "Ti": {"effective_coordination_number": 4.47, "oxygen_bond_angstrom": 1.92, "share_of_its_oxygens_on_Si": 0.36, "share_of_its_oxygens_on_Hf": 0.27}}, "Si_O_Si_bridges": 43, "oxygens_on_one_Si": 10, "O_O_bonds": 0}, "structure_from_the_learned_potentials": {"cell_angstrom": [10.5, 10.5, 29.0], "elements": "Si O O O O Si Si O O O Si O Si O O Si Si O Si Si O O O O O O O Si O O Si O O O O O O O Si O Si Si O O Si O Si O O O O Si O O O O Si O O O Si O O Si O O Si O O Si Si Si O O O O Hf O O Hf Hf O O O O O Hf O O O O O Hf O O O Hf O O O O O O Hf O O Hf Hf Hf O O O O O Hf O O Hf Hf Hf O O Hf O O Hf O O O O Hf Hf O O Hf O Hf O Hf Hf O Hf Hf O Ti O O O Sm O O O O Ti Sm O O Sm Sm Sm Sm O O O O", "tags": "111110100100100011010101010011010011110010011010100100100001111001011011112111211211121112121122212211112122121221111112222221212122112222122222111111111111111111111", "positions_angstrom": [[5.875, 4.143, 15.69], [5.506, 10.21, 12.023], [1.763, 8.396, 11.296], [9.04, 7.375, 13.158], [0.241, 4.387, 12.733], [1.683, 9.349, 5.826], [9.255, 6.735, 9.522], [3.358, 4.165, 8.421], [4.925, 0.256, 5.583], [8.85, 8.022, 10.402], [9.61, 0.079, 6.01], [5.833, 0.377, 8.05], [3.14, 2.001, 11.434], [0.012, 7.313, 8.702], [5.95, 8.423, 5.254], [5.747, 9.278, 8.32], [8.071, 2.356, 9.978], [2.255, 3.274, 11.763], [7.364, 8.308, 6.098], [4.555, 2.028, 14.059], [2.105, 6.207, 7.669], [9.344, 2.328, 10.994], [8.967, 1.576, 5.832], [7.662, 1.332, 13.013], [4.511, 8.769, 7.374], [5.866, 8.749, 9.845], [7.072, 8.589, 7.681], [4.584, 9.181, 5.78], [7.19, 1.027, 10.471], [2.336, 0.601, 11.808], [1.116, 0.447, 8.131], [4.407, 2.092, 12.43], [8.209, 4.13, 6.522], [3.106, 8.949, 5.102], [7.152, 6.471, 11.517], [2.313, 5.977, 12.267], [5.37, 0.708, 14.55], [3.607, 9.712, 10.108], [8.014, 2.541, 6.754], [8.266, 6.064, 8.422], [8.157, 7.765, 11.854], [0.682, 6.831, 7.297], [0.907, 7.991, 6.219], [10.273, 0.942, 13.602], [4.836, 9.161, 10.997], [1.533, 2.036, 8.116], [7.082, 0.29, 11.917], [8.243, 2.182, 8.326], [1.478, 5.004, 10.052], [2.145, 10.183, 7.138], [6.48, 2.259, 6.346], [2.114, 9.893, 10.745], [10.131, 0.107, 7.567], [10.202, 5.732, 6.641], [3.148, 2.089, 14.819], [7.892, 6.78, 5.929], [8.597, 5.654, 6.873], [3.987, 2.076, 7.156], [8.492, 9.428, 5.69], [9.351, 5.516, 10.599], [1.449, 4.663, 11.69], [3.441, 6.608, 9.927], [7.314, 3.823, 10.25], [5.31, 1.259, 6.787], [0.48, 10.253, 5.132], [3.506, 2.003, 9.839], [3.064, 2.584, 8.354], [1.094, 10.348, 9.617], [4.202, 7.999, 12.001], [2.675, 5.5, 8.989], [2.881, 7.184, 11.369], [7.918, 4.983, 11.256], [7.804, 9.341, 12.231], [3.559, 9.964, 16.413], [1.95, 9.27, 22.084], [0.185, 0.194, 20.164], [7.251, 9.391, 18.54], [5.907, 8.041, 14.929], [8.948, 9.27, 22.082], [3.683, 9.492, 18.348], [1.963, 6.835, 19.718], [3.7, 8.943, 23.896], [3.434, 7.326, 15.771], [9.056, 3.084, 14.682], [5.684, 3.198, 14.394], [1.945, 1.297, 21.882], [0.186, 4.15, 18.662], [0.172, 5.422, 20.265], [3.686, 5.442, 20.156], [5.449, 4.018, 22.082], [3.865, 2.602, 19.465], [8.95, 4.021, 22.086], [5.427, 6.749, 19.767], [9.05, 2.961, 18.225], [3.698, 1.25, 23.836], [0.198, 6.503, 23.847], [3.7, 10.382, 22.366], [7.032, 2.664, 19.721], [7.199, 6.501, 23.842], [1.95, 4.021, 22.081], [0.224, 7.939, 19.944], [7.234, 0.128, 20.244], [3.664, 0.152, 20.19], [5.43, 1.406, 19.83], [0.202, 3.692, 23.896], [7.135, 7.946, 19.976], [5.449, 7.797, 23.472], [0.198, 10.384, 22.367], [5.316, 6.821, 16.251], [7.198, 3.692, 23.898], [8.884, 0.21, 18.294], [0.198, 8.945, 23.895], [8.947, 1.298, 21.886], [5.638, 5.448, 18.221], [7.382, 4.215, 18.463], [8.134, 4.349, 12.698], [0.238, 2.719, 20.111], [8.97, 1.556, 19.762], [8.958, 6.83, 19.763], [8.948, 7.798, 23.473], [8.95, 6.549, 21.888], [3.7, 6.501, 23.844], [5.448, 2.546, 23.472], [5.446, 1.296, 21.886], [0.198, 1.251, 23.839], [1.965, 1.614, 19.712], [7.197, 8.943, 23.897], [3.74, 7.947, 19.771], [5.447, 6.544, 21.889], [1.904, 8.198, 18.004], [8.949, 2.546, 23.472], [1.948, 7.798, 23.476], [0.336, 7.015, 15.3], [7.255, 5.386, 20.222], [0.199, 5.136, 22.373], [5.45, 9.268, 22.08], [3.7, 5.135, 22.371], [7.2, 1.25, 23.843], [0.106, 9.409, 18.456], [7.2, 5.133, 22.37], [1.948, 6.549, 21.891], [1.949, 2.546, 23.468], [7.2, 10.384, 22.369], [3.699, 3.692, 23.896], [1.664, 8.03, 15.889], [1.693, 2.896, 17.997], [0.362, 9.568, 16.42], [1.92, 9.27, 14.493], [9.701, 9.324, 14.402], [6.855, 5.433, 15.562], [9.006, 5.457, 18.238], [8.906, 8.204, 18.203], [1.733, 5.514, 18.211], [9.444, 2.4, 12.963], [3.525, 4.289, 18.088], [1.922, 0.264, 18.24], [4.435, 4.779, 16.088], [7.436, 1.48, 15.255], [9.325, 5.356, 14.213], [1.873, 0.715, 15.895], [4.295, 9.246, 14.4], [6.494, 3.151, 16.856], [5.529, 0.139, 18.289], [8.16, 10.08, 15.567], [5.547, 8.08, 17.909]]}, "structure_after_r2SCAN": {"cell_angstrom": [10.5, 10.5, 29.0], "elements": "Si O O O O Si Si O O O Si O Si O O Si Si O Si Si O O O O O O O Si O O Si O O O O O O O Si O Si Si O O Si O Si O O O O Si O O O O Si O O O Si O O Si O O Si O O Si Si Si O O O O Hf O O Hf Hf O O O O O Hf O O O O O Hf O O O Hf O O O O O O Hf O O Hf Hf Hf O O O O O Hf O O Hf Hf Hf O O Hf O O Hf O O O O Hf Hf O O Hf O Hf O Hf Hf O Hf Hf O Ti O O O Sm O O O O Ti Sm O O Sm Sm Sm Sm O O O O", "tags": "111110100100100011010101010011010011110010011010100100100001111001011011112111211211121112121122212211112122121221111112222221212122112222122222111111111111111111111", "positions_angstrom": [[5.984, 4.506, 15.24], [5.499, 10.284, 11.915], [1.782, 8.389, 11.222], [8.978, 7.423, 13.06], [0.281, 4.32, 12.706], [1.683, 9.349, 5.826], [9.245, 6.752, 9.505], [3.358, 4.165, 8.421], [4.925, 0.256, 5.583], [8.78, 8.048, 10.334], [9.61, 0.079, 6.01], [5.833, 0.377, 8.05], [3.203, 2.014, 11.35], [0.012, 7.313, 8.702], [5.95, 8.423, 5.254], [5.747, 9.278, 8.32], [8.09, 2.401, 9.964], [2.277, 3.253, 11.68], [7.364, 8.308, 6.098], [4.683, 2.345, 13.844], [2.105, 6.207, 7.669], [9.374, 2.393, 10.964], [8.967, 1.576, 5.832], [7.802, 1.251, 13.048], [4.511, 8.769, 7.374], [5.901, 8.721, 9.83], [7.072, 8.589, 7.681], [4.584, 9.181, 5.78], [7.215, 1.089, 10.478], [2.48, 0.58, 11.792], [1.116, 0.447, 8.131], [4.531, 2.209, 12.225], [8.209, 4.13, 6.522], [3.106, 8.949, 5.102], [7.104, 6.461, 11.469], [2.321, 5.972, 12.239], [5.414, 1.02, 14.4], [3.626, 9.697, 10.02], [8.014, 2.541, 6.754], [8.266, 6.064, 8.422], [8.077, 7.78, 11.771], [0.682, 6.831, 7.297], [0.907, 7.991, 6.219], [10.445, 1.176, 13.638], [4.848, 9.17, 10.93], [1.533, 2.036, 8.116], [7.101, 0.341, 11.903], [8.243, 2.182, 8.326], [1.464, 5.014, 10.033], [2.145, 10.183, 7.138], [6.48, 2.259, 6.346], [2.158, 9.892, 10.709], [10.131, 0.107, 7.567], [10.202, 5.732, 6.641], [3.297, 2.598, 14.584], [7.892, 6.78, 5.929], [8.597, 5.654, 6.873], [3.987, 2.076, 7.156], [8.492, 9.428, 5.69], [9.358, 5.561, 10.608], [1.475, 4.648, 11.658], [3.468, 6.585, 9.916], [7.319, 3.851, 10.228], [5.31, 1.259, 6.787], [0.48, 10.253, 5.132], [3.546, 1.952, 9.776], [3.064, 2.584, 8.354], [1.099, 10.392, 9.638], [4.209, 8.026, 11.929], [2.675, 5.5, 8.989], [2.894, 7.18, 11.338], [7.921, 5.002, 11.236], [7.764, 9.36, 12.159], [3.37, 10.445, 15.95], [2.009, 9.729, 21.535], [0.202, 0.665, 19.695], [7.352, 9.836, 17.815], [5.934, 8.236, 14.33], [9.007, 9.729, 21.533], [3.744, 9.949, 17.823], [2.034, 7.239, 19.193], [3.759, 9.403, 23.347], [3.484, 7.751, 15.527], [9.11, 3.183, 14.66], [5.889, 3.471, 14.015], [2.004, 1.757, 21.333], [0.22, 4.596, 18.11], [0.227, 5.859, 19.718], [3.731, 5.886, 19.603], [5.508, 4.478, 21.533], [3.869, 3.033, 18.964], [9.009, 4.481, 21.537], [5.474, 7.262, 19.239], [9.046, 3.445, 17.676], [3.758, 1.71, 23.288], [0.257, 6.962, 23.298], [3.76, 10.842, 21.817], [7.072, 3.152, 19.195], [7.258, 6.961, 23.293], [2.009, 4.481, 21.532], [0.298, 8.373, 19.514], [7.288, 0.603, 19.667], [3.766, 0.591, 19.638], [5.507, 1.856, 19.264], [0.261, 4.151, 23.346], [7.194, 8.373, 19.34], [5.508, 8.257, 22.923], [0.257, 10.844, 21.818], [5.37, 7.206, 15.804], [7.257, 4.152, 23.348], [8.99, 0.749, 17.737], [0.257, 9.405, 23.346], [9.006, 1.758, 21.336], [5.69, 5.978, 17.68], [7.413, 4.726, 17.941], [8.186, 4.366, 12.665], [0.282, 3.184, 19.556], [8.975, 2.037, 19.234], [9.021, 7.288, 19.233], [9.007, 8.258, 22.924], [9.009, 7.009, 21.339], [3.759, 6.961, 23.295], [5.507, 3.006, 22.923], [5.506, 1.756, 21.337], [0.258, 1.711, 23.29], [2.006, 2.08, 19.202], [7.256, 9.402, 23.348], [3.791, 8.406, 19.274], [5.506, 7.004, 21.34], [1.949, 8.657, 17.6], [9.008, 3.006, 22.922], [2.007, 8.258, 22.927], [0.237, 7.372, 15.115], [7.332, 5.832, 19.678], [0.258, 5.596, 21.824], [5.509, 9.728, 21.531], [3.759, 5.595, 21.822], [7.259, 1.71, 23.294], [0.202, 9.854, 18.077], [7.258, 5.593, 21.821], [2.007, 7.009, 21.342], [2.008, 3.006, 22.919], [7.259, 10.844, 21.82], [3.758, 4.152, 23.347], [1.65, 8.41, 15.541], [1.663, 3.28, 17.367], [0.359, 9.944, 16.023], [1.84, 9.384, 14.052], [9.466, 9.425, 14.296], [7.137, 5.654, 15.326], [9.073, 5.936, 17.664], [9.051, 8.666, 17.728], [1.773, 5.943, 17.661], [9.531, 2.574, 12.918], [3.588, 4.662, 17.444], [1.913, 0.698, 17.808], [4.584, 5.278, 15.403], [7.407, 1.715, 15.337], [9.355, 5.525, 14.276], [1.628, 1.349, 15.463], [4.198, 9.589, 14.058], [6.276, 3.548, 16.553], [5.618, 0.665, 17.657], [7.788, 10.058, 15.764], [5.538, 8.591, 17.367]]}, "notes_on_the_results": {"known_limit": "Where our DFT code holds a lanthanide's 4f shell in the core, it uses pslibrary's PAW files with an added f projector. That projector was set by agreement with VASP, so a repeat in VASP isn't wholly independent. "}, "run_times": ["melt and quench of 2 cells with the learned potential PET-MAD, 64 runs (165 atoms): 2,816 to 5,030 s each on 4 vCPUs (AMD EPYC, Intel Xeon).", "r²SCAN relaxation in our DFT code, 128 runs (165 atoms): 167 to 1,316 s each on 16 vCPUs (AMD EPYC, Intel Xeon).", "HSE06 single point in our DFT code, 4 runs (165 atoms): 504 to 948 s each on 16 vCPUs (AMD EPYC, Intel Xeon)."]}